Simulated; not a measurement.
{"formula": "YScO3", "space_group": "P6_3cm", "property": "point defect", "of": {"defect": "Cl on O's site", "site": ["O", "6c", 0.3588, 0, 0.4392]}, "method": {"name": "HSE06 supercell at one k-point, with the atoms held where r²SCAN left them after a search in PBEsol, and corrected for its size", "program": "VASP 6.6.1, with our DFT code for the band gap and the permittivities, and pydefect 0.10.1 for the correction"}, "notes": ["Only the nearest neighbours are listed, so longer bonds may be left out.", "The remaining notes are on the crystal's structure and ground state.", "The gap in r²SCAN is typically 20 to 30% too narrow, by our tests."], "caution": "Some of these results are doubtful; see the notes after them.", "structure": {"cell": {"a": 6.168, "c": 12.178}, "sites": [["Y", "2a", 0, 0, 0], ["Y", "4b", "1/3", "2/3", 0.0382], ["Sc", "6c", 0.3337, 0, 0.2726], ["O", "2a", 0, 0, 0.2979], ["O", "4b", "1/3", "2/3", 0.2532], ["O", "6c", 0.3081, 0, 0.105], ["O", "6c", 0.3588, 0, 0.4392]], "relaxed_in": "r²SCAN", "starting_structure": "a calculated one from the Materials Project"}, "values": {"host_band_gap_eV": 4.88, "stable_charges": [1, 0], "further_charges_may_be_stable": true, "transition_levels": [{"charges": "+1/0", "above_valence_band_eV": 4.45, "below_conduction_band_eV": 0.42}]}, "ground_state": {"method": "r²SCAN", "program": "our DFT code", "energy_above_hull_meV_per_atom": 24, "magnetic_order": "none"}, "notes_on_the_results": {"notes": ["Charges from +1 to −1 were calculated, in a supercell of 90 atoms whose images lie 10.7 Å apart. There, at one mean-value k-point, away from Γ, VASP relaxed twelve defect structures with PBEsol, and then, with r²SCAN, the best at each charge that the defect held. A relaxation stops, often at its first step in the second functional, once it is predicted to gain under 4 meV more in the first or 8 meV in the second, and that gain is counted. One that runs out of steps may have up to 50 meV left. The size correction (after Kumagai and Oba) uses a static permittivity of 13.2 to 19.0 by axis. Of three sites it is on the one that is lowest at a charge of +1, by 0.92 and 1.07 eV in PBEsol. Its other charges were started only there, and on another site its levels may differ. Of the four sites that O has, only three were calculated.", "VASP then ran HSE06 on two of the defect's structures and on the perfect cell, with the atoms held. Those are the states that were stable in r²SCAN or might become so, and the hybrid hasn't tested any other charge. The valence-band top is the perfect cell's highest level, moved by r²SCAN's step from its k-point to the true top, and the gap of 4.9 eV is HSE06's by our DFT code.", "As the Fermi level rises through the gap, the defect's charge goes from +1 to 0. (+1/0) lies 4.45 eV above the valence-band top and 0.42 eV below the conduction-band bottom. No negative state was found to be stable in the gap (but no starting structure put a second electron into the first one's distortion).", "Counting from the valence-band top, the study from r²SCAN's energies, in the same gap, has (+1/0) at 4.28 eV. That study's energy at a charge of 0 isn't plain r²SCAN's, whose self-interaction tends to spread a carrier. The trapped electron's energy is taken from its orbital, as calculated in the same structure without that carrier. Not all of that study's levels are settled.", "At a charge of +1, it has 1 Sc at 2.38 Å, 3 Y at 2.59 to 2.73 Å and 1 O at 2.83 Å, where O had 1 Sc at 2.03 Å, 3 Y at 2.32 Å and 1 O at 2.88 Å, and lies 0.3 Å off the site. At a charge of 0, with one unpaired electron and 76% of the atoms' spin on three Sc, it has 1 Sc at 2.37 Å, 3 Y at 2.59 to 2.74 Å and 1 O at 2.84 Å, where O had 1 Sc at 2.03 Å, 3 Y at 2.32 Å and 1 O at 2.88 Å, and lies 0.3 Å off the site.", "With self-interaction taken out, the study in r²SCAN traps an electron 0.59 eV from the conduction-band bottom, at a charge of 0. Methods can differ by half an eV or more on such a carrier, even on one structure.", "At a charge of −1 the extra electrons spread widely from each of the search's usual starting structures that settled in PBEsol, whose conduction band lies too low. So four distorted starting structures were relaxed again at a k-point where that band lies 0.42 eV higher. None gave a settled structure with those electrons localised in the gap. A DX centre isn't ruled out.", "HSE06 often makes so wide a gap too narrow, by a few tenths of an eV or, in the widest, by over 2 eV, so levels may lie further from one edge or both than is given, and one just inside the true gap may be missed.", "The remaining notes are on the crystal's structure and ground state.", "Another structure of this formula, one from the Materials Project in space group Pnma, lies 9 meV per atom below the crystal."], "on_the_method": {"known_error": "Twenty donors' levels were 0.13 eV from measured ones on average, but the eight deeper than 0.1 eV were 0.3 off and the worst 1.2."}}, "run_times": {"this_property": ["Our DFT code, r²SCAN single point (30 atoms, 32 k-points): 16 s on 4 vCPUs (AMD EPYC).", "Our DFT code, HSE06 single point with band energies (30 atoms, 18 k-points, bands at 1 k-point): 80 s on 16 vCPUs (AMD EPYC).", "Our DFT code, r²SCAN single point with band energies (30 atoms, 75 k-points, bands at 4 k-points): 20 s on 4 vCPUs (AMD EPYC).", "Our DFT code, r²SCAN DFPT Γ-point phonons, permittivity and Born charges with their ground state (30 atoms, 32 k-points, further k-points of its own for the field's response): 98 s on 16 vCPUs (AMD EPYC).", "pydefect, finite-size charge corrections, 16 runs: 2 to 3 s each on 4 vCPUs, summing to 39 s.", "Its runs, timed or not, include those on the perfect crystal, and the semilocal search for the defect's structures."]}}